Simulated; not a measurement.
{"formula": "Ba2ScIrO6", "space_group": "Fm-3m", "property": "plasma frequency and Fermi velocity", "method": {"name": "r²SCAN", "program": "The DFT code and BoltzTraP2 26.3.1", "known_error": "In our tests on 28 metals, its plasma frequencies missed the measured ones by 13% in the median and were mostly too high, most of all in the magnets Fe and FeSn, at 1.7 and 2.6 times the measured."}, "notes": ["BoltzTraP2 interpolated the bands from 936 irreducible k-points. The sums over the Fermi surface are at 300 K, without spin–orbit coupling. The plasma frequency is Drude's, unscreened. All electrons are taken to have one mean free path λ, which isn't calculated. Correlations that make electrons heavier are left out.", "These are the figures of the magnetic order that is given, and can change much with that order.", "The remaining notes are on the crystal's structure and ground state.", "Without a U, r²SCAN can turn an insulating oxide or halide with moments into a metal.", "The magnetic orders were compared without spin–orbit coupling, which is strong on Ir, and can change which is lowest.", "r²SCAN can give a metal moments that are too large, or that the real one lacks, and can choose the wrong order."], "caution": "The crystal's structure or ground state is in some doubt; see the notes after the results.", "values": {"plasma_frequency_eV": 1.93, "rms_fermi_velocity_1e5_m_per_s": 2.55, "resistivity_times_mean_free_path_1e-16_ohm_m2": 36.3, "spin_polarisation_of_current_percent": -100}, "structure": {"cell": {"a": 8.145}, "sites": [["Ba", "8c", 0.25, 0.25, 0.25], ["Sc", "4a", 0, 0, 0], ["Ir", "4b", 0.5, 0.5, 0.5], ["O", "24e", 0.2577, 0, 0]], "relaxed_in": "r²SCAN", "starting_structure": "a guess, made by putting other elements into a known structure and scaling its cell"}, "ground_state": {"method": "r²SCAN", "program": "dft", "energy_above_hull_meV_per_atom": 0, "magnetic_order": "ferromagnetic"}, "notes_on_the_results": {"notes": ["The mean plasma frequency is 0.00 eV for the majority spin and 1.93 eV for the minority spin, which add in squares. In these sums the two spins have 0.00 and 0.30 states per eV and atom. With one relaxation time, the current's spin polarisation is 100%, in favour of the minority spin.", "The remaining notes are on the crystal's structure and ground state.", "The crystal's relaxation began in space group P2_1/c with 20 atoms in the primitive cell, and ended within 0.03 Å of the higher symmetry of space group Fm-3m.", "The Ir ions lie on a symmetry axis and, by a rough count from the net moment, may have their d level partly filled. Uniform strains that split it led to no clearly lower state, but no run started from a Jahn–Teller distortion that alternates from ion to ion. So r²SCAN could have missed a gap that needs such a distortion, or an order of the orbitals or charges.", "By the formula's charges, its Ir has four 5d electrons, and in an octahedron spin–orbit coupling usually leaves such an ion with no moment (J = 0). So the real crystal may well have no moments on Ir, and no order of them. In our tests K₂OsBr₆ and Ba₂YIrO₆ kept their moments even with the coupling, though both are really non-magnetic (Warzanowski et al., doi:10.1103/PhysRevB.108.125120, 2023; and Hammerath et al., arXiv:1707.06027, 2017)."]}, "run_times": {"this_property": ["r²SCAN single point with band energies, 7 runs (10 atoms, 9×9×9 k-mesh, spin-polarised): from 11 s (bands at 59 k-points) to 71 s (bands at 936 k-points) on 16 vCPUs (Intel Xeon), summing to 3.9 min.", "BoltzTraP2, band interpolation and Boltzmann transport, 4 runs (10 atoms, 5 bands): from 4 s (59 irreducible k-points) to 10 s (936 irreducible k-points) on 4 vCPUs (AMD EPYC), summing to 24 s.", "Together these used 63 vCPU-minutes."]}}